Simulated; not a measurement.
{"formula": "Zn2SnO4", "space_group": "P4_122", "property": "a dopant's or impurity's charge states, levels and formation energy", "of": {"defect": "Ti on Zn's site", "site": ["Zn", "4a", 0, 0.225, 0]}, "series": ["Guests on Zn's site in Zn2SnO4 (P4_122)", "Ti on Zn's site in different crystals"], "results": {"r²SCAN": {"method": {"name": "r²SCAN supercell at one k-point, searched from several starting structures in PBEsol, corrected for its size, and set against HSE06's band edges, with the energies of the states that are stable or nearly so from a larger supercell of 280 atoms", "program": "VASP 6.6.1 for the supercells and the alignment of the band edges, and our DFT code for the host's permittivities, gap in HSE06 and competing phases, with our own scripts for the search, the relaxations and the size correction", "known_error": "As it's run here, against 45 measured levels of 3d metals on a site (19 in Si or Ge), this method was 0.21 eV off on average, or 17% of the gap (101% at worst), and mostly too high, where guessing mid-gap is 24% off. Any that it didn't find in the gap (8) count as at its edge. That missed our pass mark, since it often mistook the change from one guest to another. As it's run here, 30 levels of 3d metals were 0.19 eV from measured ones on average, or 22% of their mean depth, and mostly too high. Any that it didn't find in the gap (1) count as at its edge. The tests of the method as it's run here weren't blind: the calculation, and our rules for which values count, were refined after results on those cases had been seen, though nothing was fitted to them. With earlier builds and no larger supercell, a blind test passed our mark on 28 levels of Ti to Cu, nearly all in tetrahedral semiconductors, whose depths were 0.18 eV from measured ones on average (21% of the mean depth), though both in gaps of over 3.5 eV were 0.8 eV too high. Formation energies were checked only for 8 interstitial 3d metals in Si, and were 0.43 eV (16%) from measured ones on average, and mostly too low.", "formation_energies": "They are VASP's, all lowered by 0.16 eV, which is our DFT code's difference from it on single points at a charge of +2, each with its own elements. That is because VASP's PAW files here are lighter."}, "values": {"host_band_gap_in_HSE06_eV": 3.27, "stable_charges": [2, 1, 0], "further_charges_may_be_stable": true, "transition_levels": [{"charges": "+2/+1", "rests_on": "the carrier's orbital in the distorted cell without it, which avoids self-interaction", "above_valence_band_eV": 2.39, "below_conduction_band_eV": 0.88, "kind": "electron localised at the defect"}, {"charges": "+1/0", "above_valence_band_eV": null, "below_conduction_band_eV": null}], "formation_energy_with_fermi_level_at_valence_band_top_eV": {"+2": -4.97, "+1": -2.58, "0": null}, "formation_energy_with_fermi_level_in_mid_gap_eV": -1.7, "growth_for_these_energies": {"favours_the_defect": "most", "chemical_potentials_from_elements_at_0_K_eV": {"Ti": -4.46, "Zn": -0.48}, "in_equilibrium_with": ["the phases into which the crystal would decompose, in its place", "elemental Sn", "solid ZnO from the Materials Project", "solid SnO₂ from the Materials Project", "solid Zn₂Ti₃O₈ from the Materials Project"]}, "unpaired_electrons": {"+2": 0, "+1": 1}, "capture_of_a_carrier": {"charge_before": 1, "captures": "hole", "zero_phonon_line_eV": 2.39, "relaxation_energy_eV": 0.74, "mean_phonon_energy_meV": 67, "huang_rhys_factor": 11.1, "classical_barrier_to_nonradiative_capture_eV": 0.91, "emission_peak_if_radiative_eV": 1.64, "emission_width_at_300_K_eV": 0.57}}, "bader_charges": {"method": "Bader's partition of r²SCAN's density in our DFT code, on VASP's structures and spins, in units of e. They are usually much smaller than formal charges.", "by_the_cell's_charge": {"+2": {"guest": 2.34, "atom_that_it_replaces": 1.35, "nearest_neighbours": [{"element": "O", "count": 6, "mean_charge": -1.28, "in_the_perfect_crystal": -1.31}]}}}, "second_code": {"method": "Our DFT code repeated the stable states in r²SCAN as single points on VASP's structures and spins, with its own PAW files and its own energies of the elements. It then searched each for a lower electronic state, with the spin free and the atoms held. The structures, the band edges, any change in a larger supercell and any hydrogen-like estimate are taken from the first calculation, so those aren't checked. For a localised carrier only the closed shell at its structure was repeated, since its energy is taken from that.", "levels_above_valence_band": {"(+2/+1)": {"VASP_eV": 2.39, "dft_eV": 2.45, "difference_as_percent_of_the_gap": 2.0}}, "formation_energy_from_the_elements_in_mid_gap": {"VASP_eV": -5.52, "dft_eV": -5.68, "difference_as_percent": -2.8}, "search_by_charge": {"+2": "It found no state more than 0.05 eV lower."}}}, "HSE06": {"method": {"name": "HSE06 supercell at one k-point, with the atoms relaxed from where r²SCAN left them after a search in PBEsol, and corrected for its size, with r²SCAN's changes of energy in a larger supercell of 280 atoms", "program": "Our DFT code, after the semilocal runs in VASP 6.6.1, with our own scripts for the search, the relaxations and the size correction", "known_error": "As it's run here, against 45 measured levels of 3d metals on a site (19 in Si or Ge), this method was 0.18 eV off on average, or 16% of the gap (101% at worst), where guessing mid-gap is 24% off. Any that it didn't find in the gap (7) count as at its edge. That missed our pass mark, since it often mistook the change from one guest to another. As it's run here, 30 levels of 3d metals were 0.18 eV from measured ones on average, or 21% of their mean depth. Any that it didn't find in the gap (5) count as at its edge. The tests of the method as it's run here weren't blind: the calculation, and our rules for which values count, were refined after results on those cases had been seen, though nothing was fitted to them."}, "values": {"host_band_gap_eV": 3.31, "stable_charges": [2, 1, 0], "further_charges_may_be_stable": true, "transition_levels": [{"charges": "+2/+1", "above_valence_band_eV": 2.78, "below_conduction_band_eV": 0.53}, {"charges": "+1/0", "above_valence_band_eV": null, "below_conduction_band_eV": null}]}}, "DD-RSH-CAM": {"method": {"name": "DD-RSH-CAM supercell at one k-point, with the atoms relaxed from where r²SCAN left them after a search in PBEsol, and corrected for its size, with r²SCAN's changes of energy in a larger supercell of 280 atoms", "program": "Our DFT code, after the semilocal runs in VASP 6.6.1, with our own scripts for the search, the relaxations and the size correction", "known_error": "As it's run here, against 42 measured levels of 3d metals on a site (19 in Si or Ge), this method was 0.23 eV off on average, or 19% of the gap (89% at worst), where guessing mid-gap is 24% off. Any that it didn't find in the gap (7) count as at its edge. That missed our pass mark, since it often mistook the change from one guest to another. It gave no value for 3 more. As it's run here, 27 levels of 3d metals were 0.44 eV from measured ones on average, or 51% of their mean depth. We count that as a miss. Any that it didn't find in the gap (7) count as at its edge. It gave no value for 3 more, which may be the harder ones. The tests of the method as it's run here weren't blind: the calculation, and our rules for which values count, were refined after results on those cases had been seen, though nothing was fitted to them."}, "values": {"host_band_gap_eV": 4.78, "stable_charges": [2, 1, 0], "further_charges_may_be_stable": true, "transition_levels": [{"charges": "+2/+1", "above_valence_band_eV": 3.57, "below_conduction_band_eV": 1.21}, {"charges": "+1/0", "above_valence_band_eV": null, "below_conduction_band_eV": null}], "capture_of_a_carrier": {"charge_before": 1, "captures": "hole", "zero_phonon_line_eV": 3.57, "relaxation_energy_eV": 1.17, "mean_phonon_energy_meV": 72, "huang_rhys_factor": 16.3, "classical_barrier_to_nonradiative_capture_eV": 1.23, "emission_peak_if_radiative_eV": 2.4, "emission_width_at_300_K_eV": 0.73}}}}, "formation_energy_from_the_elements_in_mid_gap": {"about": "The guest comes from its element at 0 K, and any atom that it replaces returns to its own, so no compound limits their chemical potentials. The Fermi level is in the middle of HSE06's gap, and each method has its own lowest charge there. The elements have r²SCAN's structures and magnetic orders in each method, but for weak moments and moves worth under 0.05 eV, and any change that r²SCAN found in a larger supercell is added in each. Unless it's noted otherwise, the r²SCAN and rev-vdW-DF2 values are VASP's, shifted by our DFT code's difference from it on single points in r²SCAN. The HSE06 value comes from the same code and supercells as its levels, with no dispersion forces. The rev-vdW-DF2 value comes from single points in VASP on r²SCAN's structures and spins, at each charge within 0.5 eV of the lowest in r²SCAN. HSE06's and rev-vdW-DF2's formation energies haven't been checked against measurements. HSE06's value rests on elemental Ti, and a hybrid is poorly suited to a metal with partly filled d bands.", "r²SCAN": {"program": "VASP, shifted towards our DFT code", "charge": 2, "energy_eV": -5.68}, "HSE06": {"program": "our DFT code", "charge": 2, "energy_eV": -5.74, "by_charge_with_fermi_level_at_valence_band_top_eV": {"+2": -9.05, "+1": -6.27}}, "rev-vdW-DF2": {"program": "VASP, shifted towards our DFT code", "charge": 2, "energy_eV": -5.58}, "agreement": {"on_the_sign": "they agree", "spread_eV": 0.16, "spread_as_percent_of_the_mean_size": 3}}, "explaining_quantities": {"about": "These are for the first supercell, and the charges that came out stable, except those whose energy is only an estimate. Each functional relaxes from the last one's structure, and stops once it's predicted to gain under 8 meV more (16 in r²SCAN, after its first step), so distances may be a few hundredths of an Å off its own minimum, or still the last one's. One k-point can split bonds that should be equal, by as much as 6% for a soft centre in a narrow gap, and so a splitting of that size doesn't show a real distortion. A guest's move off its site may be false too. Orbitals are Kohn–Sham ones at the supercell's one k-point, which misses the band edges, and count from that functional's own valence-band top with no correction for the cell's charge, so they aren't transition levels. The nearest atoms needn't all be bonded.", "host_band_edges_on_r²SCAN's_structure_with_the_mean_potentials_aligned": {"r²SCAN": {"valence_band_top_eV": 0.0, "conduction_band_bottom_eV": 2.01}, "HSE06": {"valence_band_top_eV": -0.96, "conduction_band_bottom_eV": 2.31}}, "host_static_permittivity_in_r²SCAN_principal_values": [10.9, 10.9, 10.9], "r²SCAN": {"moments_and_shares": "within VASP's atomic spheres", "nearest_atoms_of_the_replaced_atom_Å": {"O": [2.05, 2.05, 2.11, 2.11, 2.22, 2.22]}, "by_charge": {"+2": {"nearest_atoms_Å": {"O": [1.89, 1.89, 1.98, 1.98, 2.13, 2.14]}, "guest_off_its_site_Å": 0.05, "largest_move_of_a_host_atom_Å": 0.15, "the_cell's_moment_μB": 0, "highest_filled_orbital": {"eV": -0.07, "percent_on_the_guest": 0}, "lowest_empty_orbital": {"eV": 2.4, "percent_on_the_guest": 71}}, "+1": {"nearest_atoms_Å": {"O": [2.01, 2.01, 2.02, 2.02, 2.15, 2.15]}, "guest_off_its_site_Å": 0.03, "largest_move_of_a_host_atom_Å": 0.1, "percent_of_the_trapped_carrier_on_the_guest": 87}}}, "HSE06": {"moments_and_shares": "Hirshfeld's and Voronoi's, in our DFT code", "nearest_atoms_of_the_replaced_atom_Å": {"O": [2.05, 2.05, 2.11, 2.11, 2.22, 2.22]}, "by_charge": {"+2": {"nearest_atoms_Å": {"O": [1.87, 1.87, 1.97, 1.97, 2.13, 2.13]}, "guest_off_its_site_Å": 0.06, "largest_move_of_a_host_atom_Å": 0.17, "the_cell's_moment_μB": 0, "highest_filled_orbital": {"eV": -0.04, "percent_on_the_guest": 0}, "lowest_empty_orbital": {"eV": 3.88, "percent_on_the_guest": 14}}, "+1": {"nearest_atoms_Å": {"O": [2.02, 2.02, 2.03, 2.03, 2.15, 2.15]}, "guest_off_its_site_Å": 0.04, "largest_move_of_a_host_atom_Å": 0.09, "the_cell's_moment_μB": 1, "moment_on_the_guest_μB": 0.86, "highest_filled_orbital": {"eV": 2.28, "percent_on_the_guest": 78}, "lowest_empty_orbital": {"eV": 3.99, "percent_on_the_guest": 0}}}}, "DD-RSH-CAM": {"moments_and_shares": "Hirshfeld's and Voronoi's, in our DFT code", "nearest_atoms_of_the_replaced_atom_Å": {"O": [2.05, 2.05, 2.12, 2.12, 2.22, 2.22]}, "by_charge": {"+2": {"nearest_atoms_Å": {"O": [1.87, 1.87, 1.96, 1.96, 2.11, 2.11]}, "guest_off_its_site_Å": 0.04, "largest_move_of_a_host_atom_Å": 0.18, "the_cell's_moment_μB": 0, "highest_filled_orbital": {"eV": -0.04, "percent_on_the_guest": 0}, "lowest_empty_orbital": {"eV": 5.4, "percent_on_the_guest": 3}}, "+1": {"nearest_atoms_Å": {"O": [2.02, 2.02, 2.02, 2.02, 2.14, 2.14]}, "guest_off_its_site_Å": 0.04, "largest_move_of_a_host_atom_Å": 0.09, "the_cell's_moment_μB": 1, "moment_on_the_guest_μB": 0.88, "highest_filled_orbital": {"eV": 1.96, "percent_on_the_guest": 77}, "lowest_empty_orbital": {"eV": 5.48, "percent_on_the_guest": 0}}}}}, "structure": {"host": {"relaxed_in": "r²SCAN", "relaxed_by": "our DFT code", "cell": {"a": 6.133, "c": 8.615}, "sites": [["Zn", "4a", 0, 0.225, 0], ["Zn", "4c", 0.2538, 0.2538, 0.375], ["Sn", "4b", 0.5, 0.2339, 0], ["O", "8d", 0.0103, 0.2554, 0.7561], ["O", "8d", 0.2574, 0.4776, 0.9901]], "starting_structure": "a calculated one from the Alexandria database"}, "defect_in_r²SCAN": {"supercell_vectors_Å": [[6.133, 6.133, -8.615], [6.133, -6.133, -8.615], [-6.133, 6.133, -8.615]], "the_16_nearest_atoms_from_the_guest_by_charge_Å": {"+2": [["O", 1.45, -1.2, 0.03], ["O", -1.46, -1.2, -0.03], ["O", -0.03, 0.24, 1.96], ["O", 0.02, 0.24, -1.97], ["O", 1.48, 1.53, -0.07], ["O", -1.49, 1.53, 0.07], ["Zn", 1.44, -1.33, -2.24], ["Zn", -1.44, -1.33, 2.24], ["Sn", 3.1, 0.13, 0.0], ["Sn", -3.11, 0.13, -0.01], ["Sn", 1.44, 1.76, -2.16], ["Sn", -1.45, 1.77, 2.16], ["Zn", 1.55, -2.97, 1.13], ["Zn", -1.55, -2.96, -1.13], ["O", 2.88, 0.22, -2.05], ["O", -2.89, 0.22, 2.05]], "+1": [["O", -1.53, -1.3, -0.01], ["O", 1.53, -1.3, 0.01], ["O", 0.03, 0.17, -2.01], ["O", -0.03, 0.18, 2.01], ["O", 1.55, 1.48, -0.07], ["O", -1.55, 1.48, 0.08], ["Zn", -1.42, -1.41, 2.18], ["Zn", 1.42, -1.41, -2.18], ["Sn", 1.46, 1.68, -2.16], ["Sn", 3.1, 0.03, 0.0], ["Sn", -3.1, 0.03, 0.0], ["Sn", -1.46, 1.68, 2.16], ["Zn", -1.56, -2.99, -1.1], ["Zn", 1.56, -2.99, 1.1], ["O", -2.91, 0.15, 2.07], ["O", 2.91, 0.15, -2.07]]}}}, "notes": {"on all the methods": ["Charges from +2 to 0 were calculated, in a supercell of 112 atoms whose images lie 12.2 Å apart. There, at one mean-value k-point, away from Γ, VASP relaxed 26 defect structures with PBEsol, and then, with r²SCAN, the best at each charge that the defect held. A relaxation stops, often at its first step in the second functional, once it is predicted to gain under 4 meV more in the first or 8 meV in the second (16 after its first step), and that gain is counted. One that runs out of steps may have up to 50 meV left. The size correction (after Kumagai and Oba) uses a static permittivity of 10.9. Of the structures in PBEsol, 4 began from random distortions on the reported site, at a charge of +2. Where PBEsol left other forms near the best there, the lowest few were relaxed in r²SCAN too. That stage found no clearly lower state that is counted. Each of two sites of Zn had its own search through the charges. The numbers here are for the site Zn1, on which the defect costs least in PBEsol at a charge of +2.", "The levels on the other site are only for information, and are from r²SCAN's energies in the first supercell, counted from HSE06's valence-band top. On Zn2 it costs 0.28 eV more in mid-gap, and has (+2/+1) at 2.77 eV; (+1/0) not settled, though that isn't settled. On Zn2 the levels aren't settled, since at a charge of 0 a run didn't finish or didn't settle. So a lower state on another site may have been missed.", "Only the nearest neighbours are listed, so longer bonds may be left out.", "An element's sites are numbered in the order in which the structure lists them.", "Every value leaves out spin–orbit coupling, which in r²SCAN hardly changes the host's gap.", "The host was relaxed with its symmetry kept. On a coarser k-mesh that both codes took, VASP's gap with the supercell's PAW files differs from our DFT code's in HSE06 by −0.052 eV (−1.6%), and in DD-RSH-CAM by −0.070 eV (−1.5%). The conduction-band bottom is set by our DFT code's gap, so depths below it from VASP's cells would change by as much against VASP's own.", "DD-RSH-CAM's share of exact exchange comes from the electronic permittivity in r²SCAN, and wasn't made self-consistent. Fitted to the screening in the random-phase approximation on r²SCAN's bands, its inverse range is 1.46 Å⁻¹.", "The search can still miss a lower structure. In 91 settled defects of a random sample, twelve further random starting structures at each charge that they held lowered the least energy at some Fermi level by over 0.1 eV in 11, in r²SCAN's first supercell. The median of those falls was 0.4 eV (17% of the gap), and the largest 1.9 eV. Counting unstable charges too, 27 of 424 states fell by over 0.1 eV. This record's values include no such further random structures.", "To scale any error here, 0.1 eV is 3.1% of this crystal's gap in HSE06. The tests and other runs of ours that the methods' notes cite mostly used earlier builds of the programs."], "on r²SCAN": ["Aligned by the mean electrostatic potential, HSE06's valence-band top lies 0.96 eV below r²SCAN's, and its conduction-band bottom 0.30 eV above r²SCAN's, whose gap is 2.01 eV with the supercell's settings. Unless it is said below, a deep level stays put while those edges move, so its depth changes by that edge's shift.", "With r²SCAN, VASP also relaxed the states that are stable or nearly so in a larger supercell, of 280 atoms whose images lie 16.2 Å apart, and corrected them likewise. That changed their energies by −0.03 eV at +2 and +0.02 eV at +1 with the electron trapped. The results include those changes, while the structures and the relaxation that follows a capture are the first cell's. Any other charge takes the change of the nearest one that was repeated without a trapped carrier. Counting from the valence-band top, the first cell alone gave (+2/+1) at 2.33 eV; (+1/0) not settled.", "At the level (+2/+1) the electron is localised on a single Ti (one with 6 O neighbours). Its energy is taken from the orbital that it fills, in the distorted cell with that orbital empty, since r²SCAN would spread it out, and moves with the conduction-band bottom from r²SCAN to HSE06. The level (+1/0) isn't given: a further electron may well be held like the one before it, but this method can't show how deeply. It isn't known whether the defect can turn negative.", "At a charge of +2, it has 6 O at 1.89 to 2.14 Å, where Zn had 6 O at 2.05 to 2.21 Å. At a charge of +1 the defect has the localised electron. 87% of its orbital is on one Ti. The Ti's 6 bonds to O, of 1.89 to 2.14 Å, lengthen by between 0.01 and 0.12 Å.", "These energies put the crystal 7 meV per atom above its competing phases of other formulas, which is within the functional's error, so it is taken as level with them, which narrows the chemical potentials' range or fixes them.", "At a charge of +1 the defect can capture a hole from the valence-band top, which frees 2.39 eV. The atoms then move, by 1.6 amu^½ Å in mass-weighted distance, and give 0.74 eV to phonons, so the emission peaks at 1.64 eV. Of that relaxation, 0.27 eV is the correction for the cell's size, mostly for the ions' polarisation beyond it. The motion and its forces are only those within the cell. By the forces that set off that motion, the phonons' mean energy is 67 meV, and so the Huang–Rhys factor is 11. That makes the band 0.53 eV wide at half its height in the cold, and 0.57 eV at 300 K. The two states' parabolas cross 0.91 eV up, which is the classical barrier to capture without light. Any error in HSE06's gap passes into these energies. Stiff modes rule the phonons' mean energy, so the Huang–Rhys factor is a lower bound. This isn't the light of a transition within Ti's own d or f shells, which wasn't calculated. The hole is taken from its band's edge, though by this method it first traps itself in this crystal, by 0.42 eV, which would lower the zero-phonon line by as much. In our tests of an earlier version of this method in GaN, emission peaks were 0.15 to 0.9 eV too low, or 4 to 26% of its gap.", "Where Ti has a partly filled d or f shell, its levels are less sure, since r²SCAN misplaces such a shell.", "These numbers aren't settled, and are only for information. With the Fermi level at the valence-band top, the formation energy came out at 0.66 eV or less at a charge of 0. A bound isn't a run's energy, but that of the next charge with a weakly bound carrier added.", "O₂ is taken as no richer than at 1000 K and 1 bar, and all else is at 0 K. With the Fermi level less than 2.58 eV above the valence-band top its energy is below zero, so it would form until it had pushed the Fermi level back.", "HSE06 often makes so wide a gap too narrow, by a few tenths of an eV or, in the widest, by over 2 eV, so levels may lie further from one edge or both than is given, and one just inside the true gap may be missed. The edges' error also passes into the formation energies of charged states, and of those with a shallow or localised carrier.", "The chemical potentials rest on energies at 0 K in r²SCAN, by our DFT code, of the elements, the host and any competing phases, each relaxed within its symmetry and searched for lower magnetic states in small cells. Those phases were picked from lists of known and predicted crystals by earlier calculations and learned potentials' estimates, so one may have been missed. Unmeasured cells that seem to be only the host with a little of the guest weren't counted.", "The potentials depend on a compound of which our lists have no measured structure. If it isn't really so stable, the defect would usually cost less."], "on HSE06": ["Our DFT code then relaxed the perfect cell and three of the defect's structures in HSE06, on the same lattice. The perfect cell's atoms moved by up to 0.02 Å, which gained 0.13 eV, and the defect's structures were given the same moves beforehand. The valence-band top and the gap of 3.31 eV are HSE06's by our DFT code for the crystal's own cell, whose atoms were relaxed likewise, but on a k-mesh and with its symmetry kept. That widened the gap by 0.04 eV.", "At each structure's end our DFT code searched for a lower electronic state, with the net spin free. The atoms were held in that search, so it can miss a state that is lower only once they have moved. For the states that count it found none more than 0.03 eV lower.", "With r²SCAN, VASP also relaxed the states that are stable or nearly so in a larger supercell, of 280 atoms whose images lie 16.2 Å apart, and corrected them likewise. That changed their energies by −0.03 eV at +2 and +0.02 eV at +1. HSE06 wasn't run in that cell, and its energies at those charges are given the same changes. Any other charge takes the change of the nearest one that was repeated without a trapped carrier. Where its own electron is spread and not trapped, that state takes the change of the one without it.", "It isn't known whether the defect can turn negative.", "Counting from the valence-band top, the study from r²SCAN's energies, in HSE06's gap of 3.27 eV on r²SCAN's structure, has (+2/+1) at 2.39 eV; (+1/0) not settled. That study's energy at a charge of +1 isn't plain r²SCAN's, whose self-interaction tends to spread a carrier. The trapped electron's energy is taken from its orbital, as calculated in the same structure without that carrier.", "At a charge of +2, it has 6 O at 1.87 to 2.13 Å, where Zn had 6 O at 2.05 to 2.21 Å. At a charge of +1, with one unpaired electron and 87% of the atoms' spin on one Ti, it has 6 O at 2.02 to 2.15 Å, where Zn had 6 O at 2.05 to 2.21 Å.", "The defect's own relaxation in HSE06 gained 0.04 eV at +2 and 0.01 eV at +1. With self-interaction taken out, the study in r²SCAN traps an electron 0.88 eV from the conduction-band bottom, at a charge of +1. Methods can differ by half an eV or more on such a carrier, even on one structure.", "Of that relaxation, 0.32 eV is the correction for the cell's size, mostly for the ions' polarisation beyond it. The motion and its forces are only those within the cell. By the forces that set off that motion, the phonons' mean energy is 69 meV, and so the Huang–Rhys factor is 16. That makes the band 0.65 eV wide at half its height in the cold, and 0.70 eV at 300 K. The two states' parabolas cross 0.64 eV up, which is the classical barrier to capture without light. Any error in HSE06's gap passes into these energies. Stiff modes rule the phonons' mean energy, so the Huang–Rhys factor is a lower bound. This isn't the light of a transition within Ti's own d or f shells, which wasn't calculated. This hybrid's light, as it's calculated here, wasn't checked against measurement.", "Where Ti has a partly filled d or f shell, its levels are less sure, since its starting structures and spins come from semilocal functionals, and a hybrid too can misplace such a shell.", "HSE06 often makes so wide a gap too narrow, by a few tenths of an eV or, in the widest, by over 2 eV, so levels may lie further from one edge or both than is given, and one just inside the true gap may be missed."], "on DD-RSH-CAM": ["Our DFT code then relaxed the perfect cell and three of the defect's structures in DD-RSH-CAM, on the same lattice. The perfect cell's atoms moved by up to 0.04 Å, which gained 0.55 eV, and the defect's structures were given the same moves beforehand. The valence-band top and the gap of 4.78 eV are DD-RSH-CAM's by our DFT code for the crystal's own cell, whose atoms were relaxed likewise, but on a k-mesh and with its symmetry kept. That widened the gap by 0.08 eV. DD-RSH-CAM's share of exact exchange falls from 100% at short range to 24% at long range, which is the inverse of the crystal's electronic permittivity, and is half way between at 0.3 Å.", "At each structure's end our DFT code searched for a lower electronic state, with the net spin free. The atoms were held in that search, so it can miss a state that is lower only once they have moved. For the states that count it found none more than 0.03 eV lower.", "With r²SCAN, VASP also relaxed the states that are stable or nearly so in a larger supercell, of 280 atoms whose images lie 16.2 Å apart, and corrected them likewise. That changed their energies by −0.03 eV at +2 and +0.02 eV at +1. DD-RSH-CAM wasn't run in that cell, and its energies at those charges are given the same changes. Any other charge takes the change of the nearest one that was repeated without a trapped carrier. Where its own electron is spread and not trapped, that state takes the change of the one without it.", "As the Fermi level rises through the gap, the defect's charge goes from +2 to +1, then 0. (+2/+1) lies 3.57 eV above the valence-band top and 1.21 eV below the conduction-band bottom. (+1/0) isn't settled: at a charge of 0, a further electron may well be held like the one before it, but this method can't show by how much. It isn't known whether the defect can turn negative.", "Counting from the valence-band top, the study from r²SCAN's energies, in HSE06's gap of 3.3 eV, has (+2/+1) at 2.39 eV; (+1/0) not settled. That puts (+2/+1) 0.88 eV below HSE06's conduction-band bottom. That study's energy at a charge of +1 isn't plain r²SCAN's, whose self-interaction tends to spread a carrier. The trapped electron's energy is taken from its orbital, as calculated in the same structure without that carrier.", "At a charge of +2, it has 6 O at 1.87 to 2.11 Å, where Zn had 6 O at 2.05 to 2.21 Å. At a charge of +1, with one unpaired electron and 87% of the atoms' spin on one Ti, it has 6 O at 2.02 to 2.14 Å, where Zn had 6 O at 2.05 to 2.21 Å.", "The defect's own relaxation in DD-RSH-CAM gained 0.08 eV at +2 and 0.04 eV at +1. With self-interaction taken out, the study in r²SCAN traps an electron 0.88 eV from the conduction-band bottom, at a charge of +1. Methods can differ by half an eV or more on such a carrier, even on one structure.", "At a charge of +1 the defect can capture a hole from the valence-band top, which frees 3.57 eV. The atoms then move, by 1.7 amu^½ Å in mass-weighted distance, and give 1.17 eV to phonons, so the emission peaks at 2.40 eV. Of that relaxation, 0.33 eV is the correction for the cell's size, mostly for the ions' polarisation beyond it. The motion and its forces are only those within the cell. By the forces that set off that motion, the phonons' mean energy is 72 meV, and so the Huang–Rhys factor is 16. That makes the band 0.68 eV wide at half its height in the cold, and 0.73 eV at 300 K. The two states' parabolas cross 1.2 eV up, which is the classical barrier to capture without light. Any error in DD-RSH-CAM's gap passes into these energies. Stiff modes rule the phonons' mean energy, so the Huang–Rhys factor is a lower bound. This isn't the light of a transition within Ti's own d or f shells, which wasn't calculated. This hybrid's light, as it's calculated here, wasn't checked against measurement.", "Where Ti has a partly filled d or f shell, its levels are less sure, since its starting structures and spins come from semilocal functionals, and a hybrid too can misplace such a shell.", "In our tests on oxides of Zn, Cd or main-group metals, DD-RSH-CAM's gap was usually wider than the measured one, in nine of them by 0.7 eV on average. So this gap may be too wide, and levels may lie nearer one edge or both than is given."]}, "run_times": ["HSE06 single point, with a search for lower states, in our DFT code (112 atoms): 18 s on one H100.", "HSE06 relaxation, with a search for lower states, in our DFT code (112 atoms): 21 s on one H200.", "HSE06 band edges of the host in our DFT code (28 atoms): 30 s on 16 vCPUs (AMD EPYC).", "HSE06 relaxation of the host's own cell in our DFT code (28 atoms): 87 s on 8 vCPUs (AMD EPYC).", "HSE06 band edges of the host in our DFT code (28 atoms): 61 s on 8 vCPUs (AMD EPYC).", "HSE06 relaxation, with a search for lower states, in our DFT code, 3 runs (112 atoms): 1,155 to 4,921 s each on 16 vCPUs (AMD EPYC, Intel Xeon).", "DD-RSH-CAM single point, with a search for lower states, in our DFT code, 2 runs (112 atoms): 221 to 419 s each on 16 vCPUs (AMD EPYC).", "DD-RSH-CAM relaxation, with a search for lower states, in our DFT code, 4 runs (112 atoms): 544 to 4,488 s each on 16 vCPUs (AMD EPYC, Intel Xeon).", "DD-RSH-CAM band edges of the host in our DFT code (28 atoms): 41 s on 16 vCPUs (AMD EPYC).", "DD-RSH-CAM relaxation of the host's own cell in our DFT code (28 atoms): 169 s on 8 vCPUs (Intel Xeon).", "DD-RSH-CAM band edges of the host in our DFT code (28 atoms): 123 s on 8 vCPUs (AMD EPYC).", "HSE06 single point, with a search for lower states, in our DFT code (112 atoms): 216 s on 16 vCPUs (Intel Xeon).", "HSE06 single point of a reference in our DFT code, 2 runs (2 atoms): 28 to 37 s each on 8 vCPUs (AMD EPYC).", "r²SCAN single point, with a search for lower states, in our DFT code, 3 runs (112 atoms): 36 to 72 s each on 16 vCPUs (AMD EPYC, Intel Xeon).", "r²SCAN single point of a reference in our DFT code, 2 runs (2 atoms): 6 s each on 8 vCPUs (AMD EPYC)."]}